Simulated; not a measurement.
{"material": "amorphous HfO₂", "defect": "interstitial Na", "method": "These results are calculated by density functional theory, in the hybrid HSE06 unless a key names another functional. The film is modelled by 6 periodic cells, with no surface, which were chosen from 12 for a low energy and a wide gap. First the learned potential PET-MAD-S 1.6 quenched them from the melt at about 70 K/ps, with springs to keep hot anions from pairing. r²SCAN then aged each by keeping whichever of over 100 local disturbances lowered it, and r²SCAN+rVV10 relaxed it to zero stress. Plain r²SCAN then relaxed its atoms once more. Each site is a random hollow of a cell. The film only relaxes about the defect, and isn't melted or annealed with it, so an impurity that was there during growth may be bonded otherwise. The search can move the defect by a bond or more, and to another place at each charge. Our plane-wave PAW DFT code relaxed each charge at fixed volume and spin, first in r²SCAN (500 eV) from distorted starts and from the neighbouring charges' structures, and then in HSE06 (450 eV) from the best of those, at Γ. Spin–orbit coupling and zero-point motion are left out. Charged cells have Kumagai and Oba's correction, and vertical levels that of Gake et al., both in our own code, with the film's dielectric constants from perturbation theory in r²SCAN, at Γ in one to three of its cells.", "known_error": "In our tests, mostly on vacancies, H and main-group guests in oxides and nitrides, a site's thermodynamic level in HSE06 moved by 0.05 eV in VASP at the same structures (root mean square), by 0.2 in a cell four times as large, and by 0.2 with 60% more starts, which moved a mean of six sites by 0.1. Most hardly moved, and a few by 1 eV or more. Those starts moved HSE06's vertical levels by 0.4 eV, and formation energies in both HSE06 and r²SCAN by 0.2, apart from two sites in Si₃N₄. Where we compared them, HSE06's gaps of such cells lay from about 1.5 eV under measured ones (SiO₂ and AlN) to about 1 over (Nb₂O₅), so whether a level near an edge is in a real film's gap isn't settled.", "check_against_measurements": "In HSE06, eleven vertical levels in amorphous oxides were 0.9 eV from measured absorption, photoemission and detrapping energies (root mean square), which misses our bar of 0.6, though an absorption also has the attraction that these leave out. The error in a change was 1.2 eV, against 2.1 for predicting none. HSE06's thermodynamic levels in two silicate glasses failed against redox potentials in melts: under 80% of pairs were in order, and changes were worse than predicting none. A melt compensates each charge and these cells don't, and the errors follow the defect's charge, by about 1 eV for each unit.", "definitions": "A level is the Fermi level at which two relaxed charges are equal in energy, whatever barrier lies between them. A vertical level keeps the atoms of its first charge, and has no attraction between electron and hole. Each method's edges are its own highest filled and lowest empty levels of the same cell with nothing added. They can be tail states, and they and the film's own traps can lie on the miscoordinated atoms that a fast quench leaves. U is the level at which a charge gains an electron less that at which it loses one. It is given only at sites where every carrier is on or beside the defect, and the spin on the Na changes in both steps with no bond between anions made or broken, so its mean needn't be the difference of the mean levels. A carrier counts as spread if under about half of it lies in a sphere of 15 atoms' volume. So small a cell can't hold a shallow, hydrogen-like state. A state with no unpaired electron is spin-restricted. Each method has its own state of each charge, which is the lowest that it found, except that one with a spread carrier has to be 0.7 eV lower to count, and one with a carrier trapped elsewhere 0.5 eV. Charges that weren't tried can be lower, as the film itself can trap further carriers. A bond is any contact within 0.45 Å of the covalent radii's sum that no third atom bridges at over 80°. Formation energies have the Fermi level at the method's own valence edge, and exchange atoms with bcc Na. They leave out what the glass itself gained, where undoing the defect shows a gain. If the Na held all the change, its formal valence would be the charge. An atom's spin or share is that in its Voronoi cell.", "charges_tried": ["+1", "0"], "site": "5 of 6", "place_angstrom": [9.35, 10.86, 2.07], "the_host_cells_atoms_by_number_of_bonds_in_r2scan": {"Hf": {"5": 1, "6": 17, "7": 16, "8": 1, "9": 1}, "O": {"2": 2, "3": 48, "4": 22}}, "structure_before_relaxing_made_from_the_r2scan_host": {"lattice_angstrom": [[11.121, 0.202, -0.323], [0.203, 11.042, -0.149], [-0.323, -0.149, 10.817]], "positions_angstrom": {"Hf1": [4.98, 5.27, 3.17], "Hf2": [10.66, 5.91, 9.07], "Hf3": [10.78, 9.32, 4.62], "Hf4": [8.72, 0.39, 9.89], "Hf5": [2.32, 7.56, 9.04], "Hf6": [1.1, 0.61, 3.82], "Hf7": [5.89, 2.84, 9.09], "Hf8": [9.4, 3.11, 7.99], "Hf9": [2.0, 3.44, 8.98], "Hf10": [10.93, 4.09, 4.29], "Hf11": [3.6, 10.79, 1.56], "Hf12": [7.27, 9.58, 3.83], "Hf13": [7.41, 6.51, 8.43], "Hf14": [3.95, 2.83, 0.96], "Hf15": [3.06, 3.45, 5.33], "Hf16": [5.07, 8.08, 0.46], "Hf17": [4.77, 7.04, 6.09], "Hf18": [9.9, 5.91, 1.85], "Hf19": [1.32, 6.04, 6.31], "Hf20": [1.15, 1.34, 0.29], "Hf21": [9.69, 2.65, 1.61], "Hf22": [2.74, 8.35, 3.7], "Hf23": [10.43, 8.99, 8.41], "Hf24": [6.66, 0.23, 1.15], "Hf25": [2.11, 5.66, 0.87], "Hf26": [8.87, 1.4, 5.24], "Hf27": [3.83, 10.67, 5.91], "Hf28": [0.79, 0.04, 7.75], "Hf29": [7.2, 9.42, 6.94], "Hf30": [5.41, 1.33, 4.02], "Hf31": [8.52, 8.48, 0.38], "Hf32": [6.93, 5.32, 0.62], "Hf33": [4.43, 10.72, 9.2], "Hf34": [6.43, 3.91, 5.71], "Hf35": [0.59, 8.79, 1.26], "Hf36": [8.18, 6.65, 5.09], "O37": [8.67, 4.35, 1.07], "O38": [10.14, 7.97, 1.64], "O39": [5.57, 1.1, 10.1], "O40": [9.6, 5.77, 3.84], "O41": [1.12, 7.64, 5.08], "O42": [0.56, 7.69, 10.29], "O43": [5.56, 6.47, 1.66], "O44": [5.19, 10.17, 0.38], "O45": [9.01, 8.42, 4.2], "O46": [1.25, 2.38, 4.8], "O47": [3.94, 3.25, 9.78], "O48": [5.96, 7.8, 7.59], "O49": [0.91, 9.47, 3.23], "O50": [6.46, 4.76, 9.46], "O51": [1.7, 5.43, 9.55], "O52": [2.92, 0.15, 7.9], "O53": [0.31, 6.98, 7.92], "O54": [10.58, -0.02, 9.11], "O55": [3.12, 10.57, 3.61], "O56": [3.07, 6.75, 7.3], "O57": [9.07, 7.45, 9.44], "O58": [3.5, 6.95, 0.02], "O59": [9.49, 2.67, 3.74], "O60": [3.82, 1.52, 5.39], "O61": [0.0, 3.83, 8.78], "O62": [4.81, 3.33, 3.99], "O63": [5.56, 10.47, 4.6], "O64": [1.73, 7.18, 2.15], "O65": [0.06, 5.55, 0.54], "O66": [4.97, 1.23, 2.02], "O67": [7.13, 9.21, 1.81], "O68": [4.55, 5.03, 5.66], "O69": [10.21, 1.58, 6.78], "O70": [8.44, 3.38, 6.28], "O71": [6.57, 8.01, 5.03], "O72": [6.51, 7.24, 10.26], "O73": [10.36, 2.31, -0.39], "O74": [5.53, 10.49, 7.42], "O75": [10.8, 5.14, 6.0], "O76": [7.87, 2.03, 8.84], "O77": [2.0, 3.34, 0.27], "O78": [7.16, 0.42, 3.14], "O79": [8.53, 7.67, 6.91], "O80": [7.39, 10.06, 10.35], "O81": [1.75, 4.89, 4.66], "O82": [3.7, 8.69, 5.56], "O83": [8.36, -1.0, 8.35], "O84": [6.99, 5.67, 6.59], "O85": [2.42, 1.56, 2.18], "O86": [3.38, 4.58, 2.01], "O87": [4.05, 6.82, 4.01], "O88": [1.18, 1.61, 9.02], "O89": [6.84, 5.29, 4.09], "O90": [5.77, 3.83, 1.31], "O91": [3.92, 8.78, 2.04], "O92": [2.39, 3.99, 7.09], "O93": [8.87, 5.04, 8.53], "O94": [8.27, 1.39, 0.86], "O95": [10.12, 9.84, -0.04], "O96": [8.08, 10.58, 5.48], "O97": [11.11, 1.24, 1.8], "O98": [1.44, 9.28, 8.47], "O99": [1.82, 10.35, 0.72], "O100": [5.49, 3.0, 7.24], "O101": [10.67, 9.74, 6.53], "O102": [1.69, 10.79, 5.66], "O103": [6.91, 2.06, 5.01], "O104": [10.45, 11.26, 4.11], "O105": [3.31, 0.96, -0.1], "O106": [8.13, 6.72, 1.45], "O107": [3.96, 8.71, 9.39], "O108": [11.02, 4.19, 2.27], "Na109": [9.35, 10.86, 2.07]}}, "gap_in_hse06_ev": 5.72, "gap_in_r2scan_ev": 4.56, "levels": [{"charges": "+1/0", "above_valence_edge_in_hse06_ev": 5.02, "below_conduction_edge_in_hse06_ev": 0.7, "above_valence_edge_in_r2scan_ev": 4.16, "notes_on_hse06": ["Here a carrier lies mainly on the film's atoms beyond the defect's first neighbours at charge 0, in a trap that the film has anyway or that the defect made."]}], "states_in_hse06": [{"charge": "+1", "unpaired_electrons": 0, "lowest_of_the_charges_tried_at_fermi_levels": "below 5.02 eV", "formation_energy_in_r2scan_ev": -3.26, "correction_included_in_hse06_ev": 0.19, "bonds_of_the_added_Na": "O at 2.17, O at 2.25, O at 2.26, O at 2.33, O at 2.47, O at 2.74 Å", "unpaired_electrons_tried_in_either_method": [0], "starts": {"HSE06": 1, "r²SCAN": 7}, "largest_force_ev_per_angstrom": 0.029, "relaxed_positions_of_atoms_that_moved_over_0.15_angstrom": {"O95": [10.07, 9.93, 0.15], "Na109": [9.64, 10.87, 2.16]}}, {"charge": "0", "unpaired_electrons": 1, "carriers": "some trapped elsewhere in the film", "lowest_of_the_charges_tried_at_fermi_levels": "above 5.02 eV", "formation_energy_in_r2scan_ev": 0.9, "bonds_of_the_added_Na": "O at 2.21, O at 2.22, O at 2.26, O at 2.30, O at 2.47, O at 2.77 Å", "atoms_with_most_spin": [{"atom": "Hf12", "spin": 0.33, "from_the_added_atom_angstrom": 3.2, "bonds": "O at 2.05, O at 2.10, O at 2.13, O at 2.15, O at 2.16, O at 2.19 Å"}, {"atom": "Na109", "spin": 0.15}, {"atom": "Hf3", "spin": 0.13, "from_the_added_atom_angstrom": 3.1, "bonds": "O at 1.96, O at 2.01, O at 2.07, O at 2.11, O at 2.15 Å"}], "unpaired_electrons_tried_in_either_method": [1], "starts": {"HSE06": 2, "r²SCAN": 15}, "largest_force_ev_per_angstrom": 0.028, "relaxed_positions_of_atoms_that_moved_over_0.15_angstrom": {"Hf3": [10.68, 9.32, 4.5], "Hf23": [10.38, 8.93, 8.21], "O45": [9.02, 8.21, 4.28], "O95": [10.07, 9.97, 0.21], "O104": [10.57, 11.36, 4.16], "Na109": [9.66, 11.01, 2.17]}}]}